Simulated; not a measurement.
{"defect": "C in place of Si (an antisite)", "place": "3.2 Å into the 4H-SiC from interface 1, the Si face, (0001), of 4H-SiC under SiO₂", "stack": "SiO₂ on the polar faces of 4H-SiC (model 3)", "series": ["C on the Si site of 4H-SiC in a stack of SiO₂ on the polar faces of 4H-SiC (model 3), by its depth at interface 1, the Si face, (0001), of 4H-SiC under SiO₂"], "model": "The clean cell has 280 atoms and is 11.1 × 11.1 Å in the plane. It repeats 15 Å of 4H-SiC and 12 Å of amorphous SiO₂, with no vacuum. In the plane the 4H-SiC has r²SCAN's lattice constant (a = 3.078 Å). The film is one small, fully bonded network of about 2.2 g/cm³, which stands in for the glass. Interface 1 has 11 Si–O bonds to the film, with one C adatom on a hollow between three Si (the H3 site). Interface 2 has six C–Si and three C–O bonds to the film. The cell is one of 48 networks that were annealed by switching bonds under a model of springs, with eight H atoms on chosen sorts of site. The learned potential PET-MAD relaxed the lowest, and r²SCAN chose among eight for a low energy, a clean gap, a small field in the channel and a usual density. The cell was aged until 47 anneals and pushes with PET-MAD proposed nothing that r²SCAN put 0.01 eV lower. r²SCAN then relaxed its atoms and its period. A real interface has many local structures, and this is only one.", "method": "Plane-wave PAW DFT in our DFT code, with waves that fade out about a cutoff of 510 eV and end at 561, the one k-point (¼, ¼, ¼) and 0.01 eV of Gaussian smearing. The meta-GGA r²SCAN and the screened hybrid HSE06 each relaxed all the atoms, at a fixed lattice. The learned potential PET-MAD, which knows no charge, relaxed 50 starts near this site and proposed 14 forms. Rough neutral single points, and then the relaxed states' orbitals, suggested which charges could be stable with the Fermi level between about -0.2 and 3.4 eV on HSE06's scale below. No charge past ±4 was tried, nor past ±2 in a cell that differs from the clean one only by an O atom or an added H. r²SCAN relaxed the likeliest forms, and some that were built by rule, with the charge +2, +1, 0, −1 or −2. In each charge that it held, it also relaxed any new form among the lowest two that another learned potential found from those forms and 32 or more distortions. That search had two rounds, whose starts and forms are counted together, repeats included. The second had more and other distortions, and handed up to twice as many forms to r²SCAN. HSE06 relaxed the lowest of them and further starts, with the charge +2, +1, 0, −1 or −2. Each charge's lowest state was then solved again, in every functional, with a free spin and a search for lower electronic states. A charge counts only if it stays at the defect. Its periodic images are removed by this study's own solution of Komsa and Pasquarello's model, with a Gaussian charge and a fitted dipole between layers of calculated permittivity, lined up at the far atoms. As a check, HSE06 relaxed each state again in a cell of twice the area, without that search. A layer's band edges are calculated apart, in the same functional on a k-mesh, and lined up by the potential at its inner atoms. They are the bulk material's, and lack a thin layer's confinement, though a monolayer's are those of the lone sheet. A crystal's have r²SCAN's shift from spin–orbit coupling, which nothing else has, and a glass's lie in the tails of its bands. No energy has vibrations or temperature.", "known_errors": "Against 10 measured levels of dangling bonds at Si and SiC under SiO₂, HSE06 was 0.58 eV off on average (28% of the gap). That failed our check, as it did no better between like cases than predicting no change. On Si its +1/0 levels were on average 0.31 eV too low (28%), and its 0/−1 levels 0.13 eV too high (12%). On SiC those of a C adatom over a second-layer C, which may not be the measured centre, were 2.01 eV too high (62%). On the hollow site, which was tried afterwards, its +1/0 level was 0.43 eV too low (13%), and its 0/−1 level 0.92 eV too high (28%). Against 46 measured levels of main-group defects in bulk crystals, placed in the middle of such stacks' channels, HSE06 gave a value for 43, and was 0.13 eV off on average (7% of the gap). That missed our marks, but beat predicting no change between like cases. Against 24 measured levels of transition metals placed likewise, HSE06 was 0.18 eV off on average (13% of the gap). That passed our check. Against 9 measured levels in insulators, which are less surely assigned, HSE06 gave a value for 7, and was 0.54 eV off on average (8% of the insulator's calculated gap), mostly too low. That missed our marks, but beat predicting no change between like cases. Against 36 measured valence offsets at insulators, HSE06 was 0.73 eV off on average (36% of their size), mostly too low. That missed our marks, but beat predicting no change between like cases. HSE06's isotropic hyperfine couplings were a median of 22% from 9 measured ones. That missed our marks, but beat predicting no change between like cases. This stack's HSE06 barrier for holes from 4H-SiC into amorphous SiO₂, at its (0001) face, is 0.30 eV (11%) under the median of 4 laboratories' measurements, which span 1.1 eV. This stack's HSE06 barrier for electrons from the valence edge of 4H-SiC into amorphous SiO₂, at its (0001) face, is 1.05 eV (18%) under one laboratory's measurement. A 4×4 k-mesh moved r²SCAN's formation energies of seven defects by up to 0.03 eV (about 1%) in a stack on Si that is 12 Å wide, and a Si vacancy's by 0.18 eV (about 5%) in one of 11 Å. The search for forms had one round unless the method says two, and it can miss a lower one, above all in a glass. After one round, a harder search put some charge over 0.1 eV lower in r²SCAN in 18 of 70 random defects, by 0.55 eV on average (19% of those formation energies) and up to 1.3. After two, a third round did so in 8 of 50 others, by 0.47 eV on average (23% of those formation energies) and up to 1.0. A state with fewer than two unpaired electrons had our DFT code's light search for lower electronic states, and its standard one lowered none of 180 such states. In 139 defects, VASP's r²SCAN levels on the same structures differed by 0.02 eV on average (0.8% of the first layer's HSE06 gap).", "conventions": "Edges, levels and orbitals count from each functional's own valence edge of 4H-SiC, where that layer comes nearest to the defect. A formation energy has the Fermi level there, and exchanges atoms with graphite and Si. A solid element has its r²SCAN structure, a dense k-mesh, and no spin unless it's Cr, Mn, Fe, Co or Ni. Atoms keep their numbers in the clean stack. The near atoms' places count from the defect's centre, with z across the layers. Each is at its periodic image nearest that, so a bond may cross the cell's edge. An IAO charge is an atom's charge in our DFT code's intrinsic atomic orbitals. A distortion includes any shift of whole layers against each other, which so small a cell can exaggerate.", "the_site_in_the_clean_stack_in_HSE06": {"atoms": [{"atom": "Si140", "bonds_angstrom": ["C 1.878", "C 1.891", "C 1.894", "C 1.958"], "bond_angles_degrees": [107.9, 108.1, 108.7, 110.3, 110.5, 111.3], "iao_charge": 1.05}]}, "band_edges_eV": {"HSE06": {"4H-SiC": {"valence": 0.0, "conduction": 3.13}, "amorphous SiO₂": {"valence": -2.48, "conduction": 4.99}}, "HISS": {"4H-SiC": {"valence": 0.0, "conduction": 3.67}, "amorphous SiO₂": {"valence": -2.85, "conduction": 5.69}}, "TASK": {"4H-SiC": {"valence": 0.0, "conduction": 2.96}, "amorphous SiO₂": {"valence": -2.26, "conduction": 6.24}}, "r²SCAN": {"4H-SiC": {"valence": 0.0, "conduction": 2.6}, "amorphous SiO₂": {"valence": -2.04, "conduction": 4.32}}, "G₀W₀ from HSE06, in the bulk crystal, on HSE06's scale, with no like correction to the defect's levels": {"known_error": "G₀W₀'s edges aren't shown to be better than the hybrids'. It has no vertex terms or vibrations, its gap of Si is 1.41 eV, or 26% over the 1.12 measured at room temperature, and a start from r²SCAN made seven crystals' gaps 6 to 15% narrower.", "4H-SiC": {"valence": -0.68, "conduction": 3.01}}}, "lowest held charges as the Fermi level rises through the gap of 4H-SiC": {"HSE06": ["+1", "0", "−1"], "HISS": ["+1", "0", "−1"], "TASK": ["0", "−1"], "r²SCAN": ["0", "−1"]}, "charge_transition_levels": [{"charges": "+1/0", "eV": {"HSE06": 0.0, "HISS": 0.33, "TASK": -0.12, "r²SCAN": -0.18}, "against 4H-SiC": {"in the gap": ["HSE06", "HISS"], "under the valence edge": ["TASK", "r²SCAN"]}, "in_HSE06": {"both_charges_can_be_the_lowest": true, "mass_weighted_distortion_angstrom_root_u": 6.7, "note": "The two charges differ in their bonds, so the distortion and any relaxation energy include that rebonding, which may have a barrier.", "from the edges of 4H-SiC, eV": {"over_valence": 0.0, "under_conduction": 3.13}, "from the edges of amorphous SiO₂, eV": {"over_valence": 2.48, "under_conduction": 4.99}, "at the fixed atoms of charge +1": {"vertical_level_eV": 1.14, "relaxation_energy_eV": 1.14}, "eV in a cell of twice the area": 0.01}}, {"charges": "0/−1", "eV": {"HSE06": 2.95, "HISS": 3.28, "TASK": 2.46, "r²SCAN": 2.33}, "against 4H-SiC": {"in the gap": ["HSE06", "HISS", "TASK", "r²SCAN"]}, "in_HSE06": {"both_charges_can_be_the_lowest": true, "mass_weighted_distortion_angstrom_root_u": 6.9, "note": "The two charges differ in their bonds, so the distortion and any relaxation energy include that rebonding, which may have a barrier.", "from the edges of 4H-SiC, eV": {"over_valence": 2.95, "under_conduction": 0.19}, "from the edges of amorphous SiO₂, eV": {"over_valence": 5.43, "under_conduction": 2.05}, "at the fixed atoms of charge −1": {"vertical_level_eV": 2.03, "relaxation_energy_eV": 0.91}, "eV in a cell of twice the area": 2.95}}], "U = E(q+1) + E(q−1) − 2E(q), in eV, by q": {"0": {"HSE06": 2.95, "HISS": 2.95, "TASK": 2.58, "r²SCAN": 2.51}}, "charge_states": [{"charge": "+1", "formation_energy_eV": {"HSE06": 4.16, "HISS": 4.19, "r²SCAN": 4.36}, "in_HSE06": {"net_spin_moment_mu_B": 1, "atoms": [{"atom": "C281", "bonds_angstrom": {"C127": 1.515, "C123": 1.517, "C128": 1.519}, "bond_angles_degrees": [118.9, 119.2, 119.6], "iao_charge": 0.21}, {"atom": "C155", "bonds_angstrom": {"Si171": 1.867, "Si173": 1.868, "Si168": 1.881}, "bond_angles_degrees": [118.5, 119.6, 120.5], "iao_charge": -0.83, "iao_charge_in_the_clean_stack": -1.07}], "new_bonds_angstrom": {"C123–C281": 1.52, "C127–C281": 1.51, "C128–C281": 1.52}, "largest_move_of_a_host_atom_angstrom": {"within 5 Å": 0.53, "beyond": 0.31}, "hirshfeld_spins": {"C155": 0.61}, "hyperfine_couplings_MHz": [{"atom": "C155", "isotope": "C-13", "isotropic": 62.9, "principal_values": [-2.0, -1.9, 192.7]}, {"atom": "Si171", "isotope": "Si-29", "isotropic": 27.7, "principal_values": [25.8, 27.5, 29.9]}, {"atom": "Si173", "isotope": "Si-29", "isotropic": 26.3, "principal_values": [23.9, 26.2, 28.8]}, {"atom": "Si168", "isotope": "Si-29", "isotropic": 24.5, "principal_values": [21.5, 24.7, 27.4]}], "localised_orbitals": [{"eV": 1.08, "spin": "down", "filling": 0.0, "share_on_the_near_atoms": 0.74, "largest_shares": {"C155": 0.37, "C281": 0.12}}, {"eV": 1.99, "spin": "up", "filling": 0.0, "share_on_the_near_atoms": 0.77, "largest_shares": {"C281": 0.37}}, {"eV": 2.38, "spin": "down", "filling": 0.0, "share_on_the_near_atoms": 0.72, "largest_shares": {"C281": 0.26, "C155": 0.23}}], "included_correction_for_periodic_images_eV": 0.08, "near_atoms_angstrom": {"C281": [0.02, 0.01, -0.48], "C123": [-1.44, -0.39, -0.59], "C127": [1.09, -1.04, -0.65], "C128": [0.38, 1.48, -0.6], "C155": [-0.02, -0.03, 2.53], "Si138": [-2.88, 0.79, 0.04], "Si139": [0.83, -2.87, 0.06], "Si137": [-2.07, -2.17, 0.0], "Si143": [2.95, -0.67, -0.14], "Si141": [-0.84, 2.92, 0.07], "Si146": [2.14, 2.15, -0.05], "Si108": [-1.66, -0.46, -2.57], "Si173": [1.79, 0.44, 2.49], "Si113": [0.44, 1.71, -2.58], "Si112": [1.27, -1.2, -2.61], "Si171": [-1.29, 1.32, 2.73], "Si168": [-0.51, -1.83, 2.75]}}, "change of HSE06's formation energy in a cell of twice the area, eV": -0.02, "higher_forms_without_the_electronic_search": {"r²SCAN": [{"eV_higher": 0.54, "net_spin_moment_mu_B": 1, "new_bonds_angstrom": {"C123–C281": 1.53, "C128–C281": 1.55, "C155–C281": 1.57}}, {"eV_higher": 0.58, "net_spin_moment_mu_B": 1, "new_bonds_angstrom": {"C123–C281": 1.52, "C127–C281": 1.55, "C155–C281": 1.57}}]}}, {"charge": "0", "formation_energy_eV": {"HSE06": 4.16, "HISS": 4.52, "r²SCAN": 4.19}, "in_HSE06": {"net_spin_moment_mu_B": 0, "atoms": [{"atom": "C281", "bonds_angstrom": {"C123": 1.645, "C127": 1.665, "C128": 1.669, "C155": 1.723}, "bond_angles_degrees": [108.7, 108.9, 109.3, 109.5, 109.8, 110.5], "iao_charge": 0.1}], "new_bonds_angstrom": {"C123–C281": 1.64, "C127–C281": 1.66, "C128–C281": 1.67, "C155–C281": 1.72}, "largest_move_of_a_host_atom_angstrom": {"within 5 Å": 0.29, "beyond": 0.28}, "included_correction_for_periodic_images_eV": 0.0, "near_atoms_angstrom": {"C281": [0.0, 0.0, 0.0], "C123": [-1.49, -0.41, -0.56], "C127": [1.13, -1.07, -0.59], "C128": [0.38, 1.53, -0.54], "C155": [0.0, -0.01, 1.72], "Si173": [1.73, 0.43, 2.35], "Si138": [-2.9, 0.77, 0.04], "Si139": [0.86, -2.87, 0.04], "Si137": [-2.09, -2.16, -0.03], "Si108": [-1.65, -0.45, -2.49], "Si113": [0.43, 1.7, -2.48], "Si143": [2.96, -0.69, -0.13], "Si146": [2.13, 2.17, -0.04], "Si112": [1.25, -1.19, -2.51], "Si141": [-0.81, 2.94, 0.06], "Si171": [-1.18, 1.28, 2.51], "Si168": [-0.47, -1.76, 2.52]}}, "change of HSE06's formation energy in a cell of twice the area, eV": -0.01}, {"charge": "−1", "formation_energy_eV": {"HSE06": 7.11, "HISS": 7.8, "r²SCAN": 6.52}, "in_HSE06": {"net_spin_moment_mu_B": 1, "atoms": [{"atom": "C281", "bonds_angstrom": {"C127": 1.565, "Si112": 1.907, "Si143": 1.926, "Si139": 1.949}, "bond_angles_degrees": [101.8, 102.9, 106.2, 108.8, 117.7, 118.2], "iao_charge": -0.75}, {"atom": "C127", "bonds_angstrom": {"C281": 1.565, "C123": 1.568, "C128": 1.569}, "bond_angles_degrees": [117.1, 117.3, 118.3], "iao_charge": -0.01, "iao_charge_in_the_clean_stack": -1.06}, {"atom": "Si112", "bonds_angstrom": {"C95": 1.871, "C94": 1.881, "C98": 1.901, "C281": 1.907}, "bond_angles_degrees": [104.4, 108.7, 108.8, 109.8, 112.2, 112.7], "iao_charge": 1.03, "iao_charge_in_the_clean_stack": 1.05}, {"atom": "Si139", "bonds_angstrom": {"C122": 1.891, "C125": 1.933, "C281": 1.949, "C154": 1.98}, "bond_angles_degrees": [103.5, 105.8, 110.1, 111.6, 111.6, 113.8], "iao_charge": 1.02, "iao_charge_in_the_clean_stack": 1.04}, {"atom": "Si143", "bonds_angstrom": {"C158": 1.805, "C130": 1.868, "C129": 1.914, "C281": 1.926}, "bond_angles_degrees": [106.6, 107.2, 107.6, 108.5, 111.1, 115.6], "iao_charge": 1.06, "iao_charge_in_the_clean_stack": 1.09}], "new_bonds_angstrom": {"Si112–C281": 1.91, "C123–C127": 1.57, "C127–C128": 1.57, "C127–C281": 1.56, "Si139–C281": 1.95, "Si143–C281": 1.93}, "broken_bonds_angstrom": {"Si112–C127": 2.78, "C127–Si139": 3.01, "C127–Si143": 3.0}, "largest_move_of_a_host_atom_angstrom": {"within 5 Å": 1.77, "beyond": 0.39}, "hirshfeld_spins": {"C127": 0.51, "C155": 0.08}, "hyperfine_couplings_MHz": [{"atom": "C127", "isotope": "C-13", "isotropic": 191.5, "principal_values": [122.9, 122.9, 328.6]}, {"atom": "Si112", "isotope": "Si-29", "isotropic": -76.3, "principal_values": [-86.1, -71.6, -71.1]}, {"atom": "Si113", "isotope": "Si-29", "isotropic": -71.2, "principal_values": [-80.5, -66.7, -66.3]}, {"atom": "Si108", "isotope": "Si-29", "isotropic": -65.8, "principal_values": [-74.9, -61.5, -61.1]}], "localised_orbitals": [{"eV": 2.16, "spin": "up", "filling": 1.0, "share_on_the_near_atoms": 0.57, "largest_shares": {"C127": 0.35, "C155": 0.17}}], "included_correction_for_periodic_images_eV": 0.04, "near_atoms_angstrom": {"C127": [0.02, 0.01, -0.4], "C123": [-1.47, -0.4, -0.63], "C281": [1.12, -1.07, -0.67], "C128": [0.39, 1.52, -0.63], "C155": [-0.01, -0.03, 2.53], "Si138": [-2.87, 0.77, 0.05], "Si139": [0.84, -2.85, 0.07], "Si137": [-2.06, -2.14, 0.01], "Si143": [2.93, -0.69, -0.13], "Si141": [-0.81, 2.9, 0.08], "Si146": [2.11, 2.15, -0.03], "Si108": [-1.67, -0.46, -2.53], "Si173": [1.72, 0.42, 2.51], "Si113": [0.44, 1.72, -2.54], "Si112": [1.27, -1.2, -2.57], "C95": [0.01, 0.02, -3.23], "Si171": [-1.23, 1.27, 2.73], "Si168": [-0.48, -1.75, 2.74], "C158": [2.94, -0.72, 1.68], "C122": [-0.83, -3.43, -0.6], "C154": [0.9, -2.91, 2.05], "C130": [3.46, 1.01, -0.69], "C94": [0.86, -2.93, -3.19], "C98": [2.99, -0.72, -3.21], "C125": [2.09, -4.13, -0.67], "C129": [4.25, -1.93, -0.74]}}, "change of HSE06's formation energy in a cell of twice the area, eV": -0.01, "higher_forms_without_the_electronic_search": {"r²SCAN": [{"eV_higher": 0.9, "net_spin_moment_mu_B": 1, "new_bonds_angstrom": {"C123–C281": 1.58, "C127–C281": 1.59, "C155–C281": 1.61}}, {"eV_higher": 0.96, "net_spin_moment_mu_B": 1, "new_bonds_angstrom": {"C123–C281": 1.57, "C128–C281": 1.59, "C155–C281": 1.62}}]}}], "to_add_to_HSE06's_formation_energies_eV": {"with Si from 4H-SiC that is in equilibrium with the element C": -0.55, "with C from 4H-SiC that is in equilibrium with the element Si": 0.55}, "HSE06's levels beyond that range, without the electronic search, eV": {"−1/−2": 3.77}, "charges_tried_and_not_held": {"HSE06": {"+2": "a hole lay in the stack's own filled states, wholly or in part"}, "r²SCAN": {"+2": "a hole lay in the stack's own filled states, wholly or in part"}}, "agreement_of_the_functionals": {"formation_energies_of_one_sign": "3 of 3"}, "run_times": ["r²SCAN relaxation in our DFT code, 21 runs (280 atoms): 40 to 790 s each on 16 vCPUs (AMD EPYC, AMD EPYC 9755, Intel Xeon).", "search of the defect's forms with the learned potential PET-MAD, 2 runs (280 atoms): 245 to 578 s each on 16 vCPUs (AMD EPYC, Intel Xeon).", "r²SCAN single point with a search for lower states in our DFT code, 5 runs (280 atoms): 90 to 417 s each on 16 vCPUs (AMD EPYC, Intel Xeon, Intel Xeon 6975P-C, Intel Xeon Platinum 8124M).", "r²SCAN rough single points on the proposed forms in our DFT code, 4 runs (280 atoms): 76 to 199 s each on 16 vCPUs (AMD EPYC, Intel Xeon, Intel Xeon 6975P-C).", "relaxations with a learned potential, and not DFT, 7 runs (280 atoms): 6 to 13 s each on one shared H100.", "HSE06 relaxation in our DFT code, 7 runs (280 atoms): 188 to 648 s each on 16 vCPUs (AMD EPYC, AMD EPYC 9755).", "HSE06 single point with a search for lower states in our DFT code (280 atoms): 31 s on one H200.", "HSE06 single point with a search for lower states in our DFT code, 5 runs (280 atoms): 419 to 1,010 s each on 32 vCPUs (AMD EPYC, Intel Xeon).", "HISS single point with a search for lower states in our DFT code, 3 runs (280 atoms): 484 to 928 s each on 32 vCPUs (AMD EPYC, Intel Xeon).", "HISS single point with a search for lower states in our DFT code (280 atoms): 70 s on one H200.", "TASK single point with a search for lower states in our DFT code, 4 runs (280 atoms): 89 to 317 s each on 16 vCPUs (AMD EPYC, Intel Xeon, Intel Xeon 6975P-C).", "HSE06 relaxation in our DFT code (560 atoms): 70 s on one H200.", "HSE06 relaxation in our DFT code, 3 runs (560 atoms): 43 to 90 s each on one H100."]}